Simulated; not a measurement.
{"formula": "Cs4AuI2Cl", "space_group": "P2/m", "property": "effective masses", "method": {"name": "r²SCAN+rVV10 without spin–orbit coupling or phonons, as the bare bands' conductivity masses, averaged over each edge's carriers at 300 K", "program": "The DFT code and BoltzTraP2 26.3.1", "known_error": "We have no test on bands as narrow as its holes', whose masses depend strongly on the functional, and whose real carriers often hop as small polarons, while in our tests the electrons' masses of 12 semiconductors were 8% off HSE06's."}, "notes": ["A carrier's mass is the harmonic mean over directions.", "The distance to the next band is the least at one k-point, among the states within 0.1 eV of the edge.", "Spin–orbit coupling on its heavy atoms can change the masses markedly.", "Coordinates of k are in the reciprocal axes of the conventional cell.", "The remaining notes are on the crystal's structure and ground state.", "In our tests on compounds of Rh, Ir, Pd, Pt or Au with oxygen or a halogen, the gap in r²SCAN+rVV10 was typically 30 to 50% narrower than HSE06's, which may itself be too wide.", "With spin–orbit coupling a gap in r²SCAN+rVV10 is usually too narrow, so it needn't be nearer the real one than the gap without."], "structure": {"cell": {"a": 9.005, "b": 5.19, "c": 8.982, "beta": 109.43}, "sites": [["Cs", "2m", 0.2638, 0, 0.777], ["Cs", "2n", 0.2475, 0.5, 0.2263], ["Au", "1a", 0, 0, 0], ["I", "1f", 0, 0.5, 0.5], ["I", "1g", 0.5, 0, 0.5], ["Cl", "1e", 0.5, 0.5, 0]], "relaxed_in": "r²SCAN+rVV10", "starting_structure": "a calculated one from the Alexandria database"}, "values": {"electron_mass_mₑ": 0.7, "electron_masses_by_direction_mₑ": {"at 2° from [101]": 0.44, "along b": 0.55, "at 2° from [10−1]": 5.1}, "electron_density_of_states_mass_mₑ": 1.2, "effective_density_of_conduction_states_at_300_K_per_cm3": 3.3e+19, "conduction_bottom_at": "zone-boundary point k = (0, 0, 0.5)", "distance_to_the_next_conduction_band_eV": 0.3, "hole_mass_mₑ": 3.1, "hole_masses_by_direction_mₑ": {"along b": 2.5, "at 9° from [10−1]": 2.7, "at 8° from [101]": 4.8}, "hole_density_of_states_mass_mₑ": 3.2, "effective_density_of_valence_states_at_300_K_per_cm3": 1.4e+20, "valence_top_at": "zone-boundary point k = (0.5, 0.5, 0)", "distance_to_the_next_valence_band_eV": 0.39}, "ground_state": {"method": "r²SCAN+rVV10", "program": "dft", "energy_above_hull_meV_per_atom": 66, "magnetic_order": "none"}, "run_times": {"this_property": ["r²SCAN+rVV10 single point with band energies, 6 runs (8 atoms, 32 k-points): from 11 s (bands at 46 k-points) to 32 s (bands at 320 k-points) on 16 vCPUs (Intel Xeon), summing to 2.2 min.", "BoltzTraP2, band interpolation and Boltzmann transport (8 atoms, 4 bands, 656 irreducible k-points): 15 s on 4 vCPUs (AMD EPYC).", "Together these used 36 vCPU-minutes."]}}